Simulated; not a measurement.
{"material": "amorphous La₆₄Mg₂₉Si₇ oxide", "nominal_atomic_percent": {"La": 26.78, "Mg": 12.13, "O": 58.16, "Si": 2.93}, "how_its_cells_were_made": "The learned potential PET-MAD-S 1.6 cooled 6 melts of about 100 atoms (starting temperature 3700 to 4100 K) at 81 to 90 K/ps, with its pressure corrected to DFT's, to 45% of their starting temperature, and then to 300 K in a few ps. VASP, in r²SCAN+rVV10 without spin, then relaxed each glass's atoms and volume at 0 K. Springs kept the hot anions from pairing. So fast a quench leaves more disorder than a real glass has, and the composition may really crystallise or unmix.", "cell": "Number 2 of 6. One cell's values scatter about the glass's.", "atoms_in_the_cell": {"La": 26, "Mg": 12, "O": 57, "Si": 3}, "structure": {"method": "A learned potential's quench, last relaxed in r²SCAN+rVV10 by our DFT code.", "cubic_cell_side_angstrom": 11.387, "positions_angstrom": {"La": [[3.17, 11.11, 7.16], [0.97, 9.4, 9.93], [1.07, 2.59, 9.18], [2.38, 6.06, 9.37], [6.69, 6.11, 10.25], [4.93, 2.95, 7.75], [9.13, 3.29, 8.22], [7.19, 1.77, 5.05], [5.15, 10.46, 4.74], [10.06, 0.73, 11.16], [10.36, 5.32, 11.27], [8.56, 9.26, 4.87], [7.16, 5.35, 5.8], [1.35, 2.51, 5.36], [2.34, 5.57, 3.25], [10.05, 5.49, 3.52], [3.95, 0.89, 10.72], [7.0, 11.19, 8.14], [1.11, 10.6, 3.14], [5.38, 4.44, 2.69], [5.19, 7.98, 7.46], [10.58, 11.27, 7.3], [9.62, 7.15, 7.88], [1.16, 2.72, 1.59], [7.06, 11.17, 1.77], [1.33, 8.05, 6.1]], "Mg": [[6.95, 2.65, 10.75], [3.71, 1.32, 3.16], [3.47, 10.04, 1.19], [3.13, 5.25, 6.37], [0.28, 5.01, 7.1], [1.02, 7.51, 1.33], [8.36, 2.86, 2.19], [10.36, 1.29, 3.65], [4.35, 7.01, 0.73], [3.39, 8.3, 3.49], [6.54, 7.43, 2.9], [4.99, 9.35, 10.29]], "O": [[4.63, 6.67, 3.48], [2.93, 0.86, 4.97], [4.85, 10.07, 8.46], [10.27, 8.71, 6.31], [3.5, 10.19, 3.13], [4.58, 7.42, 10.14], [1.4, 5.3, 5.35], [0.18, 9.44, 0.98], [7.13, 6.52, 7.86], [6.66, 9.38, 3.25], [5.5, 0.85, 6.56], [3.14, 1.52, 8.52], [2.7, 0.76, 1.52], [5.92, 1.6, 9.47], [1.26, 9.9, 7.59], [2.76, 3.11, 10.97], [8.03, 6.88, 4.15], [1.41, 7.9, 3.67], [4.87, 4.57, 5.91], [2.99, 10.12, 10.61], [11.24, 3.11, 3.74], [2.98, 8.09, 1.48], [11.24, 0.86, 1.95], [5.27, 10.57, 0.45], [5.65, 1.02, 3.3], [7.09, 9.15, 9.93], [9.29, 4.47, 1.76], [7.23, 3.27, 6.9], [3.17, 3.31, 3.2], [3.18, 6.87, 7.39], [5.31, 3.17, 0.53], [7.99, 1.68, 0.63], [8.98, 1.07, 8.98], [11.11, 2.83, 11.16], [3.63, 5.21, 0.82], [4.63, 4.55, 9.76], [10.2, 7.37, 1.73], [8.52, 1.23, 3.29], [6.2, 6.43, 1.21], [10.96, 4.64, 9.0], [0.52, 6.86, 7.88], [0.66, 5.39, 1.81], [2.2, 4.15, 7.69], [3.6, 9.0, 5.66], [0.87, 7.07, 10.77], [9.7, 9.49, 9.3], [8.48, 0.05, 6.19], [0.09, 0.33, 4.94], [9.68, 5.23, 6.38], [8.89, 7.23, 10.34], [9.83, 9.8, 2.91], [8.0, 4.2, 10.12], [8.93, 9.49, 0.47], [11.23, 2.26, 7.17], [7.31, 3.83, 3.72], [6.65, 9.27, 6.26], [0.36, 0.33, 9.63]], "Si": [[8.62, 8.85, 10.34], [4.09, 4.02, 11.2], [10.1, 8.97, 1.58]]}}, "density": {"method": "The volume that VASP's r²SCAN+rVV10 gave after the learned potential's quench.", "known_error": "It was 4% from the measured density (root mean square) in 45 oxide glasses and dense films.", "g_per_cm3": 5.51}, "thermal_conductivity": {"method": "Calculated by the harmonic theory of Allen and Feldman, in r²SCAN+rVV10 without spin, by our plane-wave PAW DFT code. That relaxed the cell's atoms again at its volume, to 0.003 eV/Å, and found its force constants by perturbation theory, at 500 eV and Γ. They were interpolated to 4×4×4 wavevectors, with the long-ranged forces of the Born charges. A mode's diffusivity sums its couplings to the others by the heat flux, and we gave that sum's delta function a Gaussian's standard deviation of 0.96 meV, which is four spacings of the lower half of the modes. The modes have Bose–Einstein statistics, and the structure is frozen at every temperature. Anharmonicity, the long free paths of sound waves, any electrons' heat and a film's interfaces are left out.", "known_error": "It usually reads low, and it failed its check on films. For about 55 bulk oxide glasses at room temperature, it gave a median 0.8 of the measured value, and 0.65 to 1.1 for eight in ten. About a quarter of those were measured as diffusivities, which we multiplied by our own heat capacities. For 19 oxide and nitride films the median was 0.8 too, but that range was 0.5 to 1.6, and it predicted the changes between one laboratory's films no better than assuming none. In–Zn and In–Ga–Zn oxides read 0.45 to 0.75, and no oxide of Hf or Zr could be checked. Other temperatures are nearly unchecked, and the cold values can be much lower still, as Si₃N₄'s was at 100 K.", "cautions": ["Some of these results are doubtful; see the notes after them."], "at_300_k_w_per_m_k": 0.754, "along_x_y_and_z_at_300_k_w_per_m_k": [0.748, 0.732, 0.781], "by_temperature_w_per_m_k": {"100 K": 0.408, "150 K": 0.553, "200 K": 0.649, "250 K": 0.712, "300 K": 0.754, "400 K": 0.803, "500 K": 0.829, "600 K": 0.844}, "notes_on_the_results": {"cautions": ["In this cell, some interpolated modes away from Γ are imaginary, and are left out."]}}, "dielectric_response": {"method": "Perturbation theory in r²SCAN+rVV10 by our DFT code, on a shifted 2×2×2 mesh, with the ions' part from the harmonic modes at Γ. One soft mode can dominate that part in a cell.", "known_error": "These weren't themselves checked against measurements. In 356 oxide cells both constants were a median 2% above those of a method in VASP, whose static constant erred by about 25% against measured oxides. That one was 1.6 to 1.8 times too high for five of nine films with much La or Zr, and only 0.4 to 0.6 of the four highest measured constants, those of Nb₂O₅, SrTa₂O₆, LaLuO₃ and a bismuth borate.", "electronic_dielectric_constant": 3.93, "static_dielectric_constant": 21.4, "mean_born_charges_e": {"La": 4.0, "Mg": 1.98, "O": -2.41, "Si": 3.17}}, "run_times": ["r²SCAN+rVV10 relaxation, perturbation theory with a field and Allen–Feldman sums in our DFT code (98 atoms): 559 s on 16 vCPUs (AMD EPYC)."]}